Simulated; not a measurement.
{"formula": "Ba2YO4", "space_group": "I4/mmm", "property": "magnetocrystalline anisotropy and orbital moments", "method": {"name": "r²SCAN with spin–orbit coupling, by second variation with a local stand-in for r²SCAN's exchange–correlation kernel in the spins' response", "program": "dft", "known_error": "On 20 ferromagnetic metals in our tests, given their measured structures and orders, it had the measured easy direction for 15 and the anisotropy constant within a factor of two for 10, but another order can reverse its sign."}, "notes": ["These values belong to the calculated collinear order, which may well not be the real one, and another order would have others.", "The finest k-mesh has 3,456 points, with 80 empty bands and a smearing of 0.1 eV.", "An element's sites are numbered as they come in the structure.", "The remaining notes are on the crystal's structure and ground state.", "Without a U, r²SCAN can turn an insulating oxide or halide with moments into a metal.", "r²SCAN can give a metal moments that are too large, or that the real one lacks, and can choose the wrong order."], "values": {"anisotropy_constant_MJ_per_m3": null}, "structure": {"cell": {"a": 4.39, "c": 13.344}, "sites": [["Ba", "4e", 0, 0, 0.3578], ["Y", "2a", 0, 0, 0], ["O", "4c", 0, 0.5, 0], ["O", "4e", 0, 0, 0.1688]], "relaxed_in": "r²SCAN", "starting_structure": "a calculated one from the Alexandria database"}, "ground_state": {"method": "r²SCAN", "program": "dft", "energy_above_hull_meV_per_atom": 117, "magnetic_order": "ferromagnetic"}, "notes_on_the_results": {"notes": ["None of the figures below is given as a value, since it is an oxide or a halide that comes out as a metal, which is often false and then spoils the anisotropy.", "Spin–orbit coupling is added to the collinear state by second variation. In r²SCAN the spin moments within atomic spheres are O1 0.15, O2 0.34 μB. The net spin moment gives μ₀M = 0.09 T.", "The spins come out lying in the plane at right angles to c. Along c they cost 0.163 meV per magnetic atom more, so K = −0.41 MJ/m³, to within about 0.06 from the k-points and their smearing.", "Orbital moments within atomic spheres, in second variation, with the spins along c and then along a, and positive where parallel to the atom's spin: O1 0.005 and 0.004; O2 0.001 and 0.002 μB."]}, "run_times": {"this_property": ["r²SCAN single point with force-theorem magnetic anisotropy (7 atoms, 432 k-points, spin-polarised): 58 s on 4 vCPUs (AMD EPYC).", "r²SCAN single point with force-theorem magnetic anisotropy (7 atoms, 432 k-points, 3,456-point k-mesh for the non-self-consistent bands, spin-polarised): 57 s on 16 vCPUs (AMD EPYC).", "pymatgen, Ewald sums of magnetic dipoles: 1 s on 4 vCPUs (Intel Xeon).", "Together these used 19 vCPU-minutes."]}}